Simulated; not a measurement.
{"series": "Ions by the loss of I from BMeₙI, in the gas", "what_changes": "the number of Me ligands, n", "about": "These values are gathered from the members' own records, and the series may have further members that aren't given here. A pair of members is compared in the methods that have both. The methods disagree on it if two put it in opposite orders, each by more than any stated margin, and it's otherwise too close to tell if one is within that margin. Signs are counted likewise. A percentage is null where the mean size is within the margin. Agreement between methods doesn't show that they're right.", "quantities": [{"quantity": "the threshold at 0 K of dissociative attachment, with the electron on what is lost, in eV", "methods_and_checks": ["A threshold is the least energy that an electron has to bring for the parts at rest, with no barrier or resonance calculated, and a negative one means that the step gives out energy. Single points in PySCF, in a triple-zeta basis with diffuse functions (quadruple zeta for CCSD(T)), on ωB97X-D3(BJ) structures, with a shared spin–orbit shift and, unless the value is vertical, zero-point energy. A member may never have been made. Each ion has the lowest form that any start reached. Other isomers weren't searched for, and may lie lower. Thresholds of attachment aren't checked against measurements."], "members": [{"member": "e⁻ + BI → B + I⁻", "ωB97M-V": 0.43, "PBE0-D3(BJ)": 0.51, "r²SCAN-D4": 0.47, "B2GP-PLYP-D3(BJ)": 0.4, "CCSD(T)": 0.41}, {"member": "e⁻ + BMeI → BMe + I⁻", "ωB97M-V": -0.65, "PBE0-D3(BJ)": -0.16, "r²SCAN-D4": -0.08, "B2GP-PLYP-D3(BJ)": -0.38, "CCSD(T)": -0.63}, {"member": "e⁻ + BMe2I → BMe2 + I⁻", "ωB97M-V": 0.76, "PBE0-D3(BJ)": 0.72, "r²SCAN-D4": 0.58, "B2GP-PLYP-D3(BJ)": 0.74, "CCSD(T)": 0.72}], "agreement": {"margin": 0.05, "all methods": {"on_each_member's_sign": {"agree": 3, "disagree": 0}, "on_each_pair's_order": {"agree": 3, "disagree": 0}}, "PBE0-D3(BJ) against ωB97M-V": {"on_each_member's_sign": {"agree": 3, "disagree": 0}, "on_each_pair's_order": {"agree": 3, "disagree": 0}, "mean_difference": 0.177, "mean_absolute_difference_as_percent_of_the_mean_size": 33.2, "mean_absolute_difference_in_changes_between_members_as_percent_of_their_mean_size": 37.6}, "r²SCAN-D4 against ωB97M-V": {"on_each_member's_sign": {"agree": 3, "disagree": 0}, "on_each_pair's_order": {"agree": 3, "disagree": 0}, "mean_difference": 0.143, "mean_absolute_difference_as_percent_of_the_mean_size": 42.9, "mean_absolute_difference_in_changes_between_members_as_percent_of_their_mean_size": 53.2}, "B2GP-PLYP-D3(BJ) against ωB97M-V": {"on_each_member's_sign": {"agree": 3, "disagree": 0}, "on_each_pair's_order": {"agree": 3, "disagree": 0}, "mean_difference": 0.0733, "mean_absolute_difference_as_percent_of_the_mean_size": 17.4, "mean_absolute_difference_in_changes_between_members_as_percent_of_their_mean_size": 21.3}, "CCSD(T) against ωB97M-V": {"on_each_member's_sign": {"agree": 3, "disagree": 0}, "on_each_pair's_order": {"agree": 3, "disagree": 0}, "mean_difference": -0.0133, "mean_absolute_difference_as_percent_of_the_mean_size": 4.3, "mean_absolute_difference_in_changes_between_members_as_percent_of_their_mean_size": 4.3}}}, {"quantity": "the threshold at 0 K of dissociative ionisation, in eV", "methods_and_checks": ["A threshold is the least energy that an electron has to bring for the parts at rest, with no barrier or resonance calculated, and a negative one means that the step gives out energy. Single points in PySCF, in a triple-zeta basis with diffuse functions (quadruple zeta for CCSD(T)), on ωB97X-D3(BJ) structures, with a shared spin–orbit shift and, unless the value is vertical, zero-point energy. A member may never have been made. Each ion has the lowest form that any start reached. Other isomers weren't searched for, and may lie lower. The check that follows covers only the members that are marked as within it. On 16 measured thresholds of dissociative ionisation (of halomethanes, three hydrides and three carbonyls), ωB97M-V is off by a mean of 0.25 eV (2.1%), which passes the limit of 3% that was set beforehand, as do its trends."], "members": [{"member": "e⁻ + BI → B⁺ + I + 2 e⁻", "ωB97M-V": 11.6, "PBE0-D3(BJ)": 12.12, "r²SCAN-D4": 12.24, "B2GP-PLYP-D3(BJ)": 11.77, "CCSD(T)": 11.59}, {"member": "e⁻ + BMeI → BMe⁺ + I + 2 e⁻", "ωB97M-V": 11.06, "PBE0-D3(BJ)": 11.34, "r²SCAN-D4": 11.28, "B2GP-PLYP-D3(BJ)": 11.14, "CCSD(T)": 11.17}, {"member": "e⁻ + BMe2I → BMe2⁺ + I + 2 e⁻", "ωB97M-V": 9.55, "PBE0-D3(BJ)": 9.76, "r²SCAN-D4": 9.7, "B2GP-PLYP-D3(BJ)": 9.65, "CCSD(T)": 9.72}], "agreement": {"margin": 0.05, "all methods": {"on_each_member's_sign": {"agree": 3, "disagree": 0}, "on_each_pair's_order": {"agree": 3, "disagree": 0}}, "PBE0-D3(BJ) against ωB97M-V": {"on_each_member's_sign": {"agree": 3, "disagree": 0}, "on_each_pair's_order": {"agree": 3, "disagree": 0}, "mean_difference": 0.337, "mean_absolute_difference_as_percent_of_the_mean_size": 3.1, "mean_absolute_difference_in_changes_between_members_as_percent_of_their_mean_size": 15.1}, "r²SCAN-D4 against ωB97M-V": {"on_each_member's_sign": {"agree": 3, "disagree": 0}, "on_each_pair's_order": {"agree": 3, "disagree": 0}, "mean_difference": 0.337, "mean_absolute_difference_as_percent_of_the_mean_size": 3.1, "mean_absolute_difference_in_changes_between_members_as_percent_of_their_mean_size": 23.9}, "B2GP-PLYP-D3(BJ) against ωB97M-V": {"on_each_member's_sign": {"agree": 3, "disagree": 0}, "on_each_pair's_order": {"agree": 3, "disagree": 0}, "mean_difference": 0.117, "mean_absolute_difference_as_percent_of_the_mean_size": 1.1, "mean_absolute_difference_in_changes_between_members_as_percent_of_their_mean_size": 4.4}, "CCSD(T) against ωB97M-V": {"on_each_member's_sign": {"agree": 3, "disagree": 0}, "on_each_pair's_order": {"agree": 3, "disagree": 0}, "mean_difference": 0.09, "mean_absolute_difference_as_percent_of_the_mean_size": 0.9, "mean_absolute_difference_in_changes_between_members_as_percent_of_their_mean_size": 8.8}}}, {"quantity": "the threshold at 0 K of dissociative attachment, with the electron on what remains, in eV", "methods_and_checks": ["A threshold is the least energy that an electron has to bring for the parts at rest, with no barrier or resonance calculated, and a negative one means that the step gives out energy. Single points in PySCF, in a triple-zeta basis with diffuse functions (quadruple zeta for CCSD(T)), on ωB97X-D3(BJ) structures, with a shared spin–orbit shift and, unless the value is vertical, zero-point energy. A member may never have been made. Each ion has the lowest form that any start reached. Other isomers weren't searched for, and may lie lower. Thresholds of attachment aren't checked against measurements."], "members": [{"member": "e⁻ + BI → B⁻ + I", "ωB97M-V": 3.03, "PBE0-D3(BJ)": 3.02, "r²SCAN-D4": 2.9, "B2GP-PLYP-D3(BJ)": 3.09, "CCSD(T)": 3.1}, {"member": "e⁻ + BMe2I → BMe2⁻ + I", "ωB97M-V": 3.63, "PBE0-D3(BJ)": 3.8, "r²SCAN-D4": 3.74, "B2GP-PLYP-D3(BJ)": 3.7, "CCSD(T)": 3.49}], "agreement": {"margin": 0.05, "all methods": {"on_each_member's_sign": {"agree": 2, "disagree": 0}, "on_each_pair's_order": {"agree": 1, "disagree": 0}}, "PBE0-D3(BJ) against ωB97M-V": {"on_each_member's_sign": {"agree": 2, "disagree": 0}, "on_each_pair's_order": {"agree": 1, "disagree": 0}, "mean_difference": 0.08, "mean_absolute_difference_as_percent_of_the_mean_size": 2.7, "mean_absolute_difference_in_changes_between_members_as_percent_of_their_mean_size": 30.0}, "r²SCAN-D4 against ωB97M-V": {"on_each_member's_sign": {"agree": 2, "disagree": 0}, "on_each_pair's_order": {"agree": 1, "disagree": 0}, "mean_difference": -0.01, "mean_absolute_difference_as_percent_of_the_mean_size": 3.6, "mean_absolute_difference_in_changes_between_members_as_percent_of_their_mean_size": 40.0}, "B2GP-PLYP-D3(BJ) against ωB97M-V": {"on_each_member's_sign": {"agree": 2, "disagree": 0}, "on_each_pair's_order": {"agree": 1, "disagree": 0}, "mean_difference": 0.065, "mean_absolute_difference_as_percent_of_the_mean_size": 2.0, "mean_absolute_difference_in_changes_between_members_as_percent_of_their_mean_size": 1.7}, "CCSD(T) against ωB97M-V": {"on_each_member's_sign": {"agree": 2, "disagree": 0}, "on_each_pair's_order": {"agree": 1, "disagree": 0}, "mean_difference": -0.035, "mean_absolute_difference_as_percent_of_the_mean_size": 3.2, "mean_absolute_difference_in_changes_between_members_as_percent_of_their_mean_size": 35.0}}}]}